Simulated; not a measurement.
{"formula": "Ba5Sr2In5", "space_group": "R-3m", "property": "relaxed structure and formation energy", "method": {"name": "r²SCAN", "program": "dft", "known_error": "On alloys and other crystals with few anions or none in our tests, it missed measured formation enthalpies by 0.05 eV per atom and volumes by 1.5% on average. Its competing phases and elements may have used any of our builds. Put on one zero, their energies agreed within 0.13 meV per atom in nine of ten, but about one magnetic run in fifty ended in another state."}, "notes": ["A learned potential took the relaxation's first steps, and DFT finished it. No distortion of lower symmetry was looked for, except any that an order of spins or orbitals brings, so the crystal may be unstable against one.", "The hull is built from a list of measured and predicted phases of these elements, in the same method. Most of those were relaxed by a learned potential and then loosely by DFT, which in a few left the potential's cell as it was.", "The states at the Fermi level are averaged over about 0.1 eV.", "A label such as Ba1 counts that element's sites, in the structure's order.", "The formation energy is relative to bcc Ba, fcc Sr (ferromagnetic in r²SCAN, unlike the real metal; the moments lower that metal by about 8 meV per Sr atom) and tetragonal In.", "Our list of phases has no other structure of this formula, so none was compared."], "values": {"formation_energy_eV_per_atom": -0.434, "energy_above_hull_meV_per_atom": 74, "cohesive_energy_eV_per_atom": 2.58, "band_gap_eV": 0.0, "states_at_fermi_level_per_eV_per_atom": 0.68, "unenhanced_sommerfeld_coefficient_mJ_per_K2_per_mol_of_atoms": 1.59, "density_g_per_cm3": 4.87, "volume_Å3_per_atom": 40.81, "magnetic_order": "none", "dimensions_of_bonding": 3, "is_polar": false, "nearest_neighbours_Å": {"Sr–In": 3.36, "Ba–In": 3.55}, "neighbours": {"Ba1": "6 In at 3.58 Å and 6 Ba at 4.30 Å", "Ba2": "7 In (3 at 3.59, 1 at 3.91 and 3 at 3.94 Å), 4 Ba (3 at 3.99 and 1 at 4.35 Å) and 3 Sr at 4.18 Å", "Ba3": "7 In (1 at 3.55, 3 at 3.80 and 3 at 4.23 Å), 3 Sr at 3.98 Å and 4 Ba (3 at 4.30 and 1 at 4.35 Å)", "Sr": "5 In (1 at 3.36, 3 at 3.48 and 1 at 3.59 Å) and 6 Ba (3 at 3.98 and 3 at 4.18 Å)", "In1": "2 Sr at 3.36 Å and 6 Ba at 3.59 Å", "In2": "3 Sr at 3.48 Å and 7 Ba (1 at 3.91, 3 at 3.94 and 3 at 4.23 Å)", "In3": "7 Ba (1 at 3.55, 3 at 3.58 and 3 at 3.80 Å) and 1 Sr at 3.59 Å"}, "shortest_distances_of_other_pairs_Å": {"In–In": 3.96}, "lowest_mixture_of_other_formulas": [{"formula": "BaIn", "space_group": "Cmcm", "share_of_atoms": 0.618, "formation_energy_eV_per_atom": -0.579, "structure_is_from": "the Materials Project"}, {"formula": "Sr28In11", "space_group": "Imm2", "share_of_atoms": 0.232, "formation_energy_eV_per_atom": -0.388, "structure_is_from": "the Materials Project"}, {"formula": "Ba28In11", "space_group": "Imm2", "share_of_atoms": 0.15, "formation_energy_eV_per_atom": -0.395, "structure_is_by_analogy": true}], "energy_above_that_mixture_meV_per_atom": 74}, "structure": {"cell": {"a": 5.971, "c": 47.582}, "sites": [["Ba", "3a", 0, 0, 0], ["Ba", "6c", 0, 0, 0.1877], ["Ba", "6c", 0, 0, 0.2792], ["Sr", "6c", 0, 0, 0.4294], ["In", "3b", 0, 0, 0.5], ["In", "6c", 0, 0, 0.1055], ["In", "6c", 0, 0, 0.3539]], "relaxed_in": "r²SCAN", "before_relaxation": {"source": "a calculated one from the Alexandria database", "space_group": "R-3m", "cell": {"a": 5.996, "c": 47.762}, "sites": [["Ba", "3a", 0, 0, 0], ["Ba", "6c", 0, 0, 0.1883], ["Ba", "6c", 0, 0, 0.2796], ["Sr", "6c", 0, 0, 0.4293], ["In", "3b", 0, 0, 0.5], ["In", "6c", 0, 0, 0.1059], ["In", "6c", 0, 0, 0.3541]]}}, "notes_on_the_results": {"notes": ["The relaxation ended with a net 0.12 μB in its cell of 12 atoms, which counts as only a trace, so the final run had no spin."]}, "run_times": {"relaxation_and_ground_state": ["The learned potential PET-MAD, first guess at the structure, which DFT may not use (12 atoms): 12 s on 4 vCPUs (AMD EPYC).", "r²SCAN single point, 3 runs (12 atoms): from 11 s (100 k-points, light settings) to 34 s (25 k-points, spin-polarised) on 4 vCPUs (AMD EPYC), summing to 67 s.", "r²SCAN relaxation, 3 runs (12 atoms): from 14 s (242 k-points, 2 steps) to 54 s (100 k-points, spin-polarised, 6 steps) on 16 vCPUs (AMD EPYC), summing to 1.9 min.", "r²SCAN single point with band energies (12 atoms, 98 k-points, bands at 80 k-points): 23 s on 16 vCPUs (AMD EPYC).", "Together these used 42 vCPU-minutes."]}}